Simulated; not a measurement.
{"formula": "RbH2PO3", "space_group": "P2_1/c", "property": "point defect", "of": {"defect": "Tb on Rb's site", "site": ["Rb", "4e", 0.0531, 0.0192, 0.2305]}, "method": {"name": "DD-RSH-CAM supercell at one k-point, with the atoms held where r²SCAN left them after a search in PBEsol, and corrected for its size, with the 4f electrons of Tb held in the core, as many as Tb³⁺ has", "program": "VASP 6.6.1, with our DFT code for the band gap and the permittivities, and pydefect 0.10.1 for the correction", "known_error": "This sort of defect wasn't checked systematically, but donors' levels deeper than 0.1 eV were 0.4 eV from measured ones on average, and anion vacancies' 0.2 eV; any level at which the 4f shell of Tb gains or loses an electron is missing, and so is any charge that needs one."}, "notes": ["Only the nearest neighbours are listed, so longer bonds may be left out.", "In our tests on nine oxides of Zn, Cd or main-group metals, DD-RSH-CAM's gap was always wider than the measured one, by 0.7 eV on average. So this gap may be too wide, and levels may lie nearer one edge or both than is given.", "The remaining notes are on the crystal's structure and ground state.", "The gap in r²SCAN is typically 20 to 30% too narrow, by our tests."], "caution": "Some of these results are doubtful; see the notes after them.", "values": {"host_band_gap_eV": 11.2, "stable_charges": [2, 0], "further_charges_may_be_stable": true, "transition_levels": [{"charges": "+2/0", "above_valence_band_eV": 7.24, "below_conduction_band_eV": 3.96}]}, "structure": {"cell": {"a": 7.547, "b": 8.695, "c": 12.535, "beta": 102.59}, "sites": [["Rb", "4e", 0.0531, 0.0192, 0.2305], ["Rb", "4e", 0.3992, 0.2408, 0.4875], ["H", "4e", 0.1945, 0.5906, 0.0187], ["H", "4e", 0.2676, 0.5916, 0.5487], ["H", "4e", 0.2357, 0.1505, 0.6931], ["H", "4e", 0.3704, 0.6384, 0.2444], ["P", "4e", 0.0719, 0.715, 0.0027], ["P", "4e", 0.4738, 0.5022, 0.2529], ["O", "4e", -0.0008, 0.7368, 0.1036], ["O", "4e", 0.062, 0.1891, 0.604], ["O", "4e", 0.1943, 0.6436, 0.4815], ["O", "4e", 0.3297, 0.1291, 0.7612], ["O", "4e", 0.395, 0.0052, 0.1374], ["O", "4e", 0.4497, 0.5149, 0.847]], "relaxed_in": "r²SCAN", "starting_structure": "a measured one from the Crystallography Open Database"}, "ground_state": {"method": "r²SCAN", "program": "our DFT code", "energy_above_hull_meV_per_atom": 4, "magnetic_order": "none"}, "notes_on_the_results": {"notes": ["Charges from +2 to 0 were calculated, in a supercell of 112 atoms whose images lie 11.5 Å apart. There, at one mean-value k-point, away from Γ, VASP relaxed 14 defect structures with PBEsol, and then, with r²SCAN, the best at each charge that the defect held. A relaxation stops, often at its first step in the second functional, once it is predicted to gain under 4 meV more in the first or 8 meV in the second, and that gain is counted. One that runs out of steps may have up to 50 meV left. The size correction (after Kumagai and Oba) uses a static permittivity of 4.7 to 5.6 by axis. Of two sites it is on the one that is lowest at a charge of +2, by 0.02 eV in PBEsol. Its other charges were started only there, and on another site its levels may differ.", "VASP then ran DD-RSH-CAM on three of the defect's structures and on the perfect cell, with the atoms held. Those are the states that were stable in r²SCAN or might become so, and the hybrid hasn't tested any other charge. The valence-band top is the perfect cell's highest level, moved by r²SCAN's step from its k-point to the true top, and the gap of 11.2 eV is DD-RSH-CAM's by our DFT code. DD-RSH-CAM's share of exact exchange falls from 100% at short range to 44% at long range, which is the inverse of the crystal's electronic permittivity, and is half way between at 0.4 Å.", "As the Fermi level rises through the gap, the defect's charge goes from +2 to 0. (+2/0) lies 7.24 eV above the valence-band top and 3.96 eV below the conduction-band bottom. It takes more than one electron at once (negative U), and there the charge +1 lies 0.81 eV higher. No negative state was found to be stable in the gap.", "Counting from the valence-band top, the study from r²SCAN's energies, in HSE06's gap of 8.1 eV, has (+2/0) at 4.94 eV. That puts (+2/0) 3.16 eV below HSE06's conduction-band bottom.", "At a charge of +2, it has 7 O at 2.22 to 2.67 Å, 3 H at 2.61 to 3.47 Å and 1 P at 3.50 Å, where Rb had 8 O at 2.90 to 3.19 Å, 4 H at 2.96 to 3.44 Å and 1 P at 3.53 Å (of which 1 H is now 3.51 Å away and 1 O is now 3.76 Å away), and 3 O atoms have moved 0.9 to 1.1 Å off their sites. At a charge of 0, it has 3 H at 2.08 to 3.33 Å, 7 O at 2.34 to 2.81 Å and 1 P at 3.66 Å, where Rb had 8 O at 2.90 to 3.19 Å, 4 H at 2.96 to 3.44 Å and 1 P at 3.53 Å (of which 1 H is now 3.70 Å away and 1 O is now 4.09 Å away), and lies 0.6 Å off the site, and one H atom has moved 1.8 Å off its site.", "At a charge of 0, DD-RSH-CAM leaves a force of 1.8 eV/Å, net of any in the perfect cell, on an atom, so that state might gain up to some tenths of an eV by relaxing.", "The 4f electrons of Tb are held in the core, so any band edge, level or trapping that they would bring is left out. No run was made at a negative charge, since the search stops where PBEsol shows no level of the defect's own for more electrons, so such a state isn't ruled out."]}, "run_times": {"this_property": ["Our DFT code, r²SCAN DFPT permittivity and Born charges with their ground state (56 atoms, 12 k-points, further k-points of its own for the field's response): 80 s on 16 vCPUs (Intel Xeon).", "Our DFT code, RPA@r²SCAN dielectric matrix at one q-point with its ground state (56 atoms, 1 k-point, 3,349 empty bands, 100 eV screening cutoff): 6.5 min on 16 vCPUs (Intel Xeon).", "Our DFT code, DD-RSH-CAM single point (56 atoms, 12 k-points): 6.9 min on 32 vCPUs (Intel Xeon).", "Our DFT code, DD-RSH-CAM's screened stand-in single point with band energies (56 atoms, 12 k-points, bands at 2 k-points): 8.2 min on 32 vCPUs (Intel Xeon).", "Our DFT code, r²SCAN single point (56 atoms, 12 k-points): 10 s on 16 vCPUs (AMD EPYC).", "Our DFT code, HSE06 single point with band energies (56 atoms, 12 k-points, bands at 2 k-points): 3.8 min on 32 vCPUs (AMD EPYC).", "Our DFT code, r²SCAN single point with band energies (56 atoms, 24 k-points, bands at 4 k-points): 12 s on 16 vCPUs (AMD EPYC).", "Our DFT code, r²SCAN DFPT Γ-point phonons, permittivity and Born charges with their ground state (56 atoms, 12 k-points, further k-points of its own for the field's response): 2.8 min on 16 vCPUs (AMD EPYC).", "pydefect, finite-size charge corrections, 13 runs: 2 to 3 s each on 4 vCPUs (AMD EPYC), summing to 32 s.", "Its runs, timed or not, include those on the perfect crystal, and the semilocal search for the defect's structures."]}}